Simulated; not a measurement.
{"film": "amorphous SiO₂ with one OH group to six Si", "gas": "Ne", "method": "Plane-wave PAW DFT in VASP 6.6.1, at Γ, in fixed periodic cells with one neutral molecule or atom of the gas. The learned potential PET-MAD-S 1.6, with D3, proposed the sites and paths, and chose the optimiser's steps. Any structure here was then relaxed on r²SCAN+rVV10's own forces, with a cutoff of 400 eV and VASP's standard PAW datasets for most non-metals. Those settings also gave the vibrations, and leave multiple bonds such as N₂'s about 1% too long. Energies are single points at those structures, with more accurate datasets and a cutoff of 600 eV, in r²SCAN+rVV10, rev-vdW-DF2, PBE0-D3(BJ) and r²SCAN. The last lacks long-range dispersion, and any of them may prefer another site or path than the first's. Spin is assumed to be absent. Energies have no zero-point or thermal term, unless they say so.", "cells": "The film is modelled by 5 periodic cells, with no surface, which were chosen from 12 for a low energy and a wide gap. Each was built from chosen groups, with no dangling bond, by Wooten, Winer and Weaire's bond switching on our own rough springs, at a chosen 2.15 g/cm³, so its chemistry is assumed, and a deposited film has more defects. The learned potential PET-MAD-S 1.6 then relaxed each, with or without a brief anneal, and kept whichever of 60 or more local disturbances lowered it, and r²SCAN+rVV10 relaxed it to zero stress. This case tried 5 of them, with their atoms relaxed again in VASP.", "check_against_measurements": "This case has no verdict of its own. r²SCAN+rVV10's medians, with zero-point energy, were compared with measurements by marks that were set beforehand. Plain, melt-quenched amorphous SiO₂ passes, against silica glass. For He, Ne, H₂, O₂, Ar and N₂ the barriers to diffusion are off by 0.11 eV (14%) on average, and the permeabilities, at 200 to 1,000 °C, by a factor of 5. With Kr too, the permeabilities' activation energies are off by 0.16 eV (19%). Ar's barriers are too high, and O₂'s and N₂'s too low. SiO₂ of ordinary density that was built by bond switching is too open: its permeabilities are about 30 times too high, and their activation energies just miss their mark of 25%. A looser set of four barriers to diffusion, whose real films may differ from these cells, is off by 44%, and misses its mark of 35%. He's in amorphous ZrSiO₄ is within 1%, and water's is too low by under 10% in SiO₂ and by about a quarter in porous SiCOH, but H₂'s in hydrogenated carbon is six times too high. Against membranes that probably have pores or defects, with no mark, the activation energies of He and H₂ in SiC:H are six to eight times too high, and in the most methylated SiCOH, He's is about 20% too high and CO₂'s a third of the measured one. So a deposited film may pass a gas far more easily than these cells do.", "known_errors": "These are of the barrier to permeation in r²SCAN+rVV10, with percentages of the values' mean size. A case's cells scatter by 0.42 eV (37%) on average, as a standard deviation, so a median of five is itself rough. In cells of 22 films, nearly all of light elements, eight k-points or single points in a second code (our DFT code) each moved it by under 0.01 eV (under 1%) on average. Relaxing at the final settings moved it by 0.02 eV (1%), mostly through one cell that fell by a fifth. In the learned potential, eight copies of the cell with one molecule lowered it by 0.04 eV (3%) on average, and by up to 0.12 eV, in the 20 that converged. A harder search from another seed gave the same value, to 0.03 eV, in 24 of 28 cells, a lower one in two, a higher one in one, and no path in one. ", "film_alone": {"atoms_in_a_cell": {"Si": 36, "O": 75, "H": 6}, "density_g_per_cm3": 2.19, "median_gap_at_Γ_eV": {"r²SCAN+rVV10": 6.13, "rev-vdW-DF2": 5.36, "PBE0-D3(BJ)": 8.2, "r²SCAN": 6.26}}, "definitions": "A cell's path is the lowest that was found on which the gas can go on without end, in any one direction, through the periodic film. A window is a narrow place between two voids, and a top is a maximum of the energy along a path. The barrier to permeation is the highest top's energy minus the free gas's, and is negative where the whole path lies below that. The barrier to diffusion is that top's energy minus the cell's lowest site's, for a gas that has come to equilibrium among the sites. The gas has to stay whole, with no new covalent bond, though it may bind to a metal's ion, and H₂O, NH₃, HF and H₂ to any cation. Nothing here includes pinholes, cracks, grain boundaries, pores wider than a cell or transport after a reaction, any of which can carry far more in a real film. The potential searched the windows, dropping any hop in which the gas reacts, and it alone shows that a path joins up. DFT converged those of its tops that could be the highest, and their rivals, and then relaxed to both sides of the highest. A ring is a loop of the film's bonds at that top. The gas is followed in straight lines from the top to the minima on both sides, and may cross the smallest ring well before or after the top, which counts only if that ring is still whole. A larger ring is also named if one was found around the gas at the top. A top's lowest vibration is taken for the one along the path, and is left out. The gas's vibrations are harmonic, with the film held. One whose force constant is negative or under 0.05 eV/Å² is listed as soft, and is raised to that wherever it's used. The film's strain energy is that of its atoms as they stand, with the gas taken away, minus the relaxed film's. Two of the film's atoms count as bonded up to 0.33 Å beyond their covalent radii's sum, but not a metal to a metal, Si or Ge, nor two cations that only share an edge. A bond is listed as broken or made only if their distance also changes by more than 0.5 Å.", "cells_with_a_value": 5, "median_barrier_to_permeation_eV": {"r²SCAN+rVV10": 0.29, "rev-vdW-DF2": 0.48, "PBE0-D3(BJ)": 0.44, "r²SCAN": 0.4}, "methods_with_dispersion_agree_on_that": {"on_the_sign": true, "spread_eV": 0.19, "as_a_percent_of_r²SCAN+rVV10's": 66}, "median_barrier_to_diffusion_eV": {"r²SCAN+rVV10": 0.46, "rev-vdW-DF2": 0.59, "PBE0-D3(BJ)": 0.53, "r²SCAN": 0.48}, "r²SCAN+rVV10's_medians_with_the_gas's_zero-point_energy_eV": {"permeation": 0.32, "diffusion": 0.47}, "rough_permeability": {"about": "By transition-state theory at each cell's highest top alone: (kT/h) × (q_top/q_gas) × exp(−E/kT) × L²/(3V) ÷ RT. E is the barrier to permeation with no zero-point energy, L the path's repeat and V the cell's volume. q_top is the partition function of the gas's vibrations there, less the lowest, and q_gas the free ideal gas's in a unit volume, both from the bottoms of their wells. Every method takes r²SCAN+rVV10's vibrations. For a dilute gas, the flux through a film is this times the difference in pressure, divided by the thickness. It leaves out other paths and tops, tunnelling, the film's own motion and any change in the film on heating. It's therefore uncertain by a power of ten at best, and by many where the barrier is high, the film is cold or the cells differ.", "median_log10_of_mol_per_m_s_Pa": {"25 °C": {"r²SCAN+rVV10": -19.0, "rev-vdW-DF2": -22.2, "PBE0-D3(BJ)": -21.4, "r²SCAN": -20.8}, "200 °C": {"r²SCAN+rVV10": -17.1, "rev-vdW-DF2": -19.1, "PBE0-D3(BJ)": -18.6, "r²SCAN": -18.2}, "400 °C": {"r²SCAN+rVV10": -16.1, "rev-vdW-DF2": -17.5, "PBE0-D3(BJ)": -17.1, "r²SCAN": -16.9}}, "r²SCAN+rVV10's_in_each_cell": {"25 °C": [-22.2, -14.2, -21.0, -17.3, -19.0], "200 °C": [-19.1, -13.9, -18.2, -16.0, -17.1], "400 °C": [-17.6, -13.8, -16.8, -15.2, -16.1]}}, "by_cell": {"cell 1": {"search": "The potential tried 74 windows and relaxed 30 hops among 21 sites, in 13,283 force calls. The path repeats after 11.8 Å. DFT was run at 2 of its 3 tops, and at 3 of rival paths.", "highest_top": {"energy_above_the_free_gas_eV": {"r²SCAN+rVV10": 0.47, "rev-vdW-DF2": 0.62, "PBE0-D3(BJ)": 0.67, "r²SCAN": 0.59}, "r²SCAN+rVV10": {"it_is": "a converged saddle", "zero-point_energy_above_the_free_gas's_eV": 0.03, "gas's_wavenumbers_per_cm": [210, 290], "nearest_contacts_Å": "Ne···H 2.16, Ne···O 2.42, Ne···O 2.47, Ne···O 2.49, Ne···O 2.60, Ne···O 2.60", "gas's_Bader_charge": -0.03, "from_its_centre_to_the_untouched_film's_nearest_atom_Å": 2.01, "film's_largest_move_Å": "O 0.29", "film's_strain_energy_eV": 0.16, "film's_bonds_changed": "none", "film's_atoms_within_4_Å_of_that_centre": "H 1.07 1.76 -0.66; O -0.54 -0.25 -2.34; O 0.08 -2.10 1.28; O -0.51 0.22 2.43; O 1.10 2.05 1.15; O 1.23 1.63 -1.61; Si -0.17 1.77 2.15; Si 0.03 1.24 -2.60; O -1.45 -2.37 -0.84; Si -1.68 -1.36 -2.09; Si -0.12 -1.33 2.69; Si -0.52 -3.17 0.23; O -1.45 2.49 1.50; O -2.95 -0.41 -1.70; O -1.12 2.41 -2.51; O 1.30 -1.37 3.45"}}, "barrier_to_diffusion_eV": {"r²SCAN+rVV10": 0.63, "rev-vdW-DF2": 0.72, "PBE0-D3(BJ)": 0.74, "r²SCAN": 0.66}, "the_step_across_that_top_in_r²SCAN+rVV10": {"gas's_move_Å": 6.0, "film's_largest_move_Å": 0.2, "smallest_ring_found_that_the_gas_passes_through": "Si₇O₇", "top_above_the_minima_on_its_two_sides,_at_the_relaxations'_settings_eV": [0.58, 0.6]}}, "cell 2": {"search": "The potential tried 72 windows and relaxed 25 hops among 28 sites, in 6,946 force calls. The path repeats after 11.9 Å. DFT was run at 5 of its 5 tops, and at 3 of rival paths.", "highest_top": {"energy_above_the_free_gas_eV": {"r²SCAN+rVV10": 0.02, "rev-vdW-DF2": 0.15, "PBE0-D3(BJ)": 0.13, "r²SCAN": 0.12}, "r²SCAN+rVV10": {"it_is": "a converged saddle", "zero-point_energy_above_the_free_gas's_eV": 0.02, "gas's_wavenumbers_per_cm": [100, 210], "nearest_contacts_Å": "Ne···O 2.58, Ne···O 2.59, Ne···O 2.74, Ne···O 2.76, Ne···H 3.10, Ne···O 3.13", "gas's_Bader_charge": -0.02, "from_its_centre_to_the_untouched_film's_nearest_atom_Å": 2.45, "film's_largest_move_Å": "O 0.13", "film's_strain_energy_eV": 0.03, "film's_bonds_changed": "none", "film's_atoms_within_4_Å_of_that_centre": "O 1.34 -0.34 -2.18; O -2.26 1.03 0.74; O 2.32 -1.46 0.03; O -0.67 0.05 2.68; H -1.88 2.40 -0.59; O 1.07 -1.82 2.31; Si -1.87 1.07 2.33; Si 2.51 -1.26 -1.56; Si -0.43 -1.54 2.82; Si 1.84 -2.56 1.11; O -1.47 -2.38 1.92; O -0.16 1.73 -2.96; Si 1.30 1.03 -3.02; Si -3.46 0.16 0.05; O -3.20 0.22 -1.53; O -3.41 -1.39 0.50; O -1.89 3.01 -1.34; O 0.92 -3.68 0.42; Si -2.58 -2.74 0.81; O -1.89 -3.38 -0.54; O 2.41 2.03 -2.35; Si -0.62 3.17 -2.33"}}, "barrier_to_diffusion_eV": {"r²SCAN+rVV10": 0.17, "rev-vdW-DF2": 0.27, "PBE0-D3(BJ)": 0.24, "r²SCAN": 0.19}, "the_step_across_that_top_in_r²SCAN+rVV10": {"gas's_move_Å": 3.4, "film's_largest_move_Å": 0.1, "smallest_ring_found_that_the_gas_passes_through": "Si₁₀O₁₀", "larger_ring_found_around_the_gas_at_the_top": "Si₁₂O₁₂", "top_above_the_minima_on_its_two_sides,_at_the_relaxations'_settings_eV": [0.17, 0.09]}}, "cell 3": {"search": "The potential tried 74 windows and relaxed 46 hops among 28 sites, in 16,706 force calls. The path repeats after 16.5 Å. DFT was run at 2 of its 10 tops, and at 7 of rival paths.", "highest_top": {"energy_above_the_free_gas_eV": {"r²SCAN+rVV10": 0.42, "rev-vdW-DF2": 0.52, "PBE0-D3(BJ)": 0.55, "r²SCAN": 0.52}, "r²SCAN+rVV10": {"it_is": "a converged saddle", "zero-point_energy_above_the_free_gas's_eV": 0.03, "gas's_wavenumbers_per_cm": [180, 270], "nearest_contacts_Å": "Ne···O 2.34, Ne···O 2.44, Ne···O 2.54, Ne···O 2.59, Ne···Si 2.81, Ne···Si 3.02", "gas's_Bader_charge": -0.03, "from_its_centre_to_the_untouched_film's_nearest_atom_Å": 2.1, "film's_largest_move_Å": "O 0.30", "film's_strain_energy_eV": 0.16, "film's_bonds_changed": "none", "film's_atoms_within_4_Å_of_that_centre": "O -0.55 -1.58 -1.63; O -0.46 2.39 -0.15; O 0.98 -1.12 2.06; O 1.07 1.52 1.81; Si 0.58 0.30 2.73; Si 0.73 2.80 0.89; O 0.15 -3.08 0.43; Si 0.12 -3.00 -1.19; O -1.03 0.34 3.04; O 2.00 1.07 -2.30; Si -1.97 -1.26 -2.34; Si 0.56 -2.68 1.94; H 1.54 0.65 -3.04; O -1.96 0.26 -2.90; Si -1.89 3.06 -0.53; H 0.89 2.76 -2.26; O -3.20 -1.40 -1.28; O 3.74 0.74 -0.35; O 1.62 -3.06 -1.75; O 2.06 3.30 0.14; O -3.15 2.37 0.26; Si 3.44 0.43 -1.90"}}, "barrier_to_diffusion_eV": {"r²SCAN+rVV10": 0.58, "rev-vdW-DF2": 0.63, "PBE0-D3(BJ)": 0.64, "r²SCAN": 0.59}, "the_step_across_that_top_in_r²SCAN+rVV10": {"gas's_move_Å": 4.7, "film's_largest_move_Å": 0.2, "smallest_ring_found_that_the_gas_passes_through": "Si₇O₇", "top_above_the_minima_on_its_two_sides,_at_the_relaxations'_settings_eV": [0.54, 0.3]}}, "cell 4": {"search": "The potential tried 71 windows and relaxed 19 hops among 20 sites, in 7,605 force calls. The path repeats after 11.6 Å. DFT was run at 3 of its 7 tops, and at 0 of rival paths.", "highest_top": {"energy_above_the_free_gas_eV": {"r²SCAN+rVV10": 0.2, "rev-vdW-DF2": 0.34, "PBE0-D3(BJ)": 0.34, "r²SCAN": 0.31}, "r²SCAN+rVV10": {"it_is": "a converged saddle", "zero-point_energy_above_the_free_gas's_eV": 0.02, "gas's_wavenumbers_per_cm": [110, 240], "nearest_contacts_Å": "Ne···O 2.52, Ne···O 2.53, Ne···O 2.57, Ne···O 2.79, Ne···O 2.81, Ne···Si 2.88", "gas's_Bader_charge": -0.02, "from_its_centre_to_the_untouched_film's_nearest_atom_Å": 2.15, "film's_largest_move_Å": "O 0.38", "film's_strain_energy_eV": 0.12, "film's_bonds_changed": "none", "film's_atoms_within_4_Å_of_that_centre": "O -1.15 0.69 -2.13; O 0.53 -0.72 2.37; O 1.26 1.62 -1.55; O -2.02 -1.01 1.64; O 0.43 -2.70 0.64; Si 1.39 -1.89 1.67; O 2.64 -1.28 0.88; Si -1.02 -0.65 2.82; Si 0.01 1.72 -2.56; O -3.10 0.38 -0.40; H -2.52 2.16 0.38; Si -3.24 -0.93 0.60; Si -2.75 0.44 -2.00; O 3.53 0.80 -0.43; O -1.38 0.85 3.27; Si 2.87 1.53 -1.69; O -2.09 2.98 0.67; O 0.32 2.81 2.61; O -3.18 -2.26 -0.29"}}, "barrier_to_diffusion_eV": {"r²SCAN+rVV10": 0.36, "rev-vdW-DF2": 0.44, "PBE0-D3(BJ)": 0.43, "r²SCAN": 0.37}, "the_step_across_that_top_in_r²SCAN+rVV10": {"gas's_move_Å": 4.3, "film's_largest_move_Å": 0.2, "smallest_ring_found_that_the_gas_passes_through": "Si₇O₇", "top_above_the_minima_on_its_two_sides,_at_the_relaxations'_settings_eV": [0.15, 0.35]}}, "cell 5": {"search": "The potential tried 73 windows and relaxed 24 hops among 23 sites, in 11,484 force calls. The path repeats after 12.0 Å. DFT was run at 3 of its 7 tops, and at 1 of rival paths.", "highest_top": {"energy_above_the_free_gas_eV": {"r²SCAN+rVV10": 0.29, "rev-vdW-DF2": 0.48, "PBE0-D3(BJ)": 0.44, "r²SCAN": 0.4}, "r²SCAN+rVV10": {"it_is": "the highest of a few structures that were relaxed across the path, as no saddle converged near the proposed one", "zero-point_energy_above_the_free_gas's_eV": 0.03, "gas's_wavenumbers_per_cm": [150, 260], "nearest_contacts_Å": "Ne···H 2.26, Ne···O 2.45, Ne···O 2.45, Ne···H 2.62, Ne···O 2.67, Ne···O 2.81", "gas's_Bader_charge": -0.03, "from_its_centre_to_the_untouched_film's_nearest_atom_Å": 1.86, "film's_largest_move_Å": "H 0.59", "film's_strain_energy_eV": 0.13, "film's_bonds_changed": "none", "film's_atoms_within_4_Å_of_that_centre": "H 1.12 1.95 -0.20; O 0.36 0.28 -2.41; O -0.56 -0.75 2.27; H 1.63 -1.87 -0.83; O 0.86 -2.14 -1.35; O 0.57 2.74 -0.15; O -2.00 1.99 0.15; Si 0.15 0.61 2.78; O 1.67 0.57 2.25; Si -0.73 2.78 0.81; Si 0.35 -1.34 -2.65; O -0.48 1.99 2.22; O -2.82 -0.50 0.99; O 3.08 -1.03 0.67; Si -2.10 -1.20 2.30; Si -3.19 1.09 0.78; Si -0.02 1.61 -3.22; O -1.14 -1.85 -2.95; Si 2.94 -0.40 2.18; O -1.38 2.32 -2.68"}}, "barrier_to_diffusion_eV": {"r²SCAN+rVV10": 0.46, "rev-vdW-DF2": 0.59, "PBE0-D3(BJ)": 0.53, "r²SCAN": 0.48}, "the_step_across_that_top_in_r²SCAN+rVV10": {"gas's_move_Å": 3.4, "film's_largest_move_Å": 0.6, "smallest_ring_found_that_the_gas_passes_through": "Si₁₂O₁₂", "larger_ring_found_around_the_gas_at_the_top": "Si₁₃O₁₃", "top_above_the_minima_on_its_two_sides,_at_the_relaxations'_settings_eV": [0.25, 0.02]}}}, "run_times": ["r²SCAN+rVV10 relaxation and vibrations of the free gas, in VASP (1 atoms): 50 s on 16 vCPUs (AMD EPYC).", "single points in r²SCAN+rVV10, then rev-vdW-DF2, then r²SCAN, then PBE0-D3(BJ), in VASP, 16 runs (1 to 118 atoms): 209 to 1,855 s each on 16 vCPUs (AMD EPYC, Intel Xeon).", "r²SCAN+rVV10 relaxation of the film alone, in VASP, 6 runs (117 atoms): 204 to 389 s each on 16 vCPUs (AMD EPYC, Intel Xeon).", "the search for sites and paths with the learned potential PET-MAD-S 1.6, 5 runs (118 atoms): 1,354 to 3,107 s each on 16 vCPUs (AMD EPYC, Intel Xeon).", "r²SCAN+rVV10 relaxation of the gas at a site, in VASP, 20 runs (118 atoms): 177 to 775 s each on 16 vCPUs (AMD EPYC, Intel Xeon).", "r²SCAN+rVV10 search for the saddle at a top, in VASP, 29 runs (118 atoms): 336 to 1,207 s each on 16 vCPUs (AMD EPYC, Intel Xeon).", "r²SCAN+rVV10 relaxations from both sides of the highest top, in VASP, 5 runs (118 atoms): 1,015 to 2,837 s each on 16 vCPUs (AMD EPYC).", "single points in r²SCAN+rVV10, in VASP, 10 runs (117 atoms): 232 to 466 s each on 16 vCPUs (AMD EPYC, Intel Xeon).", "r²SCAN+rVV10 vibrations of the gas in the held film, in VASP, 10 runs (118 atoms): 478 to 791 s each on 16 vCPUs (AMD EPYC, Intel Xeon)."]}